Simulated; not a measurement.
{"formula": "LaPdCuSb2", "space_group": "P4/nmm", "property": "band gap", "method": {"name": "HSE06, without phonons or spin–orbit coupling, but for the values that name the coupling", "program": "dft", "known_error": "In our tests HSE06 closed several narrow gaps, of up to 0.3 eV, and an optical one of 0.75 eV. A zero can also be false where the real crystal has a lower symmetry."}, "values": {"band_gap_eV": 0.0, "band_gap_with_spin_orbit_eV": 0.0}, "structure": {"origin_choice": 2, "cell": {"a": 4.652, "c": 10.363}, "sites": [["La", "2c", 0.25, 0.25, 0.2365], ["Pd", "2a", 0.75, 0.25, 0], ["Cu", "2c", 0.25, 0.25, 0.6246], ["Sb", "2b", 0.75, 0.25, 0.5], ["Sb", "2c", 0.25, 0.25, 0.8677]], "relaxed_in": "r²SCAN", "starting_structure": "a calculated one from the Open Quantum Materials Database"}, "ground_state": {"method": "r²SCAN", "program": "dft", "energy_above_hull_meV_per_atom": 46, "band_gap_eV": 0.0, "band_gap_with_spin_orbit_eV": 0.0, "magnetic_order": "none"}, "notes_on_the_results": {"notes": ["When HSE06 is made self-consistent with spin–orbit coupling, there is still no gap."]}, "run_times": {"this_property": ["HSE06 single point with band energies (10 atoms, 64 k-points, bands at 9 k-points): 30 s on 16 vCPUs (AMD EPYC).", "r²SCAN+SOC single point with band energies (10 atoms, 128 k-points, with a search for the band edges over many further k-points): 27 s on 16 vCPUs (AMD EPYC).", "HSE06+SOC single point with band energies (10 atoms, 64 k-points, bands at 3 k-points): 2.5 min on 32 vCPUs (AMD EPYC).", "Together these used 94 vCPU-minutes."]}}